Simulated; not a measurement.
{"formula": "La2AgSi", "space_group": "P2_1/m", "property": "electric field gradients and quadrupole couplings", "method": {"name": "r²SCAN", "program": "dft", "known_error": "In our tests on 74 crystals, none a known magnet or with a U, 83 quadrupole couplings lay typically 10% from the measured ones, but small ones can be far off, and in four salts with nearly degenerate d orbitals Fe's Mössbauer splittings were mostly 1.6 to 3 times too large."}, "notes": ["The gradients are for atoms at rest. Vzz is the tensor's principal value of largest size. A coupling is the size of eQVzz/h, for the isotope's tabulated quadrupole moment Q (Stone, IAEA, INDC(NDS)-0833, 2021). A site's number counts its element's sites in the structure's order.", "The gradients are those of the magnetic state, whose order, uneven filling of the orbitals or slight distortion can give a site a gradient or an asymmetry that the structure's symmetry forbids. Where it makes a site's atoms differ, the largest is given. An NQR line leaves out the hyperfine field of that order, which would split it.", "The remaining notes are on the crystal's structure and ground state.", "r²SCAN can give a metal moments that are too large, or that the real one lacks, and can choose the wrong order."], "caution": "Some of these results are doubtful; see the notes after them.", "structure": {"cell": {"a": 6.343, "b": 4.465, "c": 8.543, "beta": 113.06}, "sites": [["La", "2e", 0.2136, 0.25, 0.4357], ["La", "2e", 0.7194, 0.25, 0.9192], ["Ag", "2e", 0.6535, 0.25, 0.2748], ["Si", "2e", 0.1314, 0.25, 0.7916]], "relaxed_in": "r²SCAN", "starting_structure": "a calculated one from the Alexandria database"}, "values": {"sites": {"La1": {"Vzz_1e21_V_per_m2": 3.84, "asymmetry": 0.11, "Vzz_axis": "towards a neighbouring Ag", "isotope": "139La", "quadrupole_coupling_size_MHz": 19.1, "highest_NQR_line_MHz": 4.1}, "La2": {"Vzz_1e21_V_per_m2": 2.28, "asymmetry": 0.83, "Vzz_axis": "towards a neighbouring Ag", "isotope": "139La", "quadrupole_coupling_size_MHz": 11.4, "highest_NQR_line_MHz": 2.25}, "Ag": {"Vzz_1e21_V_per_m2": 17.6, "asymmetry": 0.14}, "Si": {"Vzz_1e21_V_per_m2": -0.94, "asymmetry": 0.45}}}, "ground_state": {"method": "r²SCAN", "program": "dft", "energy_above_hull_meV_per_atom": 53, "magnetic_order": "ferromagnetic", "kind_of_order_is_decided_in_this_method": false}, "notes_on_the_results": {"notes": ["At Ag and Si, a coarser mesh of k-points may change the gradient by up to a quarter, or by 0.04 × 10²¹ V/m² where it is small.", "Where the asymmetry is near 1, Vzz's sign and axis say little.", "The remaining notes are on the crystal's structure and ground state.", "The magnetic order is undecided, since the lowest states are too close to rank with confidence."]}, "run_times": {"this_property": ["r²SCAN single point with electric field gradients, 2 runs (8 atoms, spin-polarised): 2.0 min (880 k-points) and 4.1 min (1,760 k-points) on 16 vCPUs (Intel Xeon)."]}}